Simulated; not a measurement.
{"formula": "Mg7Si4O14(OH)2", "space_group": "C2", "property": "relaxed structure and ground state", "method": {"name": "RPBE", "program": "dft", "in_general": "The crystal is relaxed with density functional theory in a plane-wave PAW code, using RPBE, a GGA functional, with spin. DFT starts from a learned potential's guess (PET-MAD or PET-OMat) where that lies near the starting structure, and from the starting structure too where the guess goes far. A few collinear magnetic orders are tried wherever a moment survives, and the relaxation keeps the starting symmetry unless such an order lowers it. All this is at 0 K, for perfectly ordered crystals, without zero-point energy, spin–orbit coupling, a Hubbard U or long-range dispersion forces.", "caveats": ["Real hydrous wadsleyite has its Mg vacancies mostly on one site, at random, with H on the O beside them. This is an ordered model of it."]}, "structure": {"cell": {"a": 10.466, "b": 11.855, "c": 5.779, "beta": 126.37}, "sites": [["Mg", "2a", 0, 0, 0], ["Mg", "2a", 0, 0.2719, 0], ["Mg", "2b", 0, -0.0094, 0.5], ["Mg", "4c", 0.2185, 0.6367, 0.9784], ["Mg", "4c", 0.2224, 0.3807, -0.0613], ["H", "4c", 0.0651, 0.1661, 0.4066], ["Si", "4c", 0.1386, 0.5082, 0.3825], ["Si", "4c", 0.1367, 0.763, 0.3919], ["O", "4c", 0.0127, 0.4046, 0.2531], ["O", "4c", 0.0079, 0.8693, 0.2571], ["O", "4c", 0.0205, 0.1286, 0.7715], ["O", "4c", 0.0382, 0.6354, 0.2915], ["O", "4c", 0.2484, 0.5099, 0.2595], ["O", "4c", 0.2509, 0.5106, 0.7422], ["O", "4c", 0.2414, 0.7567, 0.2655], ["O", "4c", 0.2491, 0.7622, 0.7516]], "relaxed_in": "RPBE", "starting_structure": "a guess, made by putting two H in place of one Mg in eight in wadsleyite from the Crystallography Open Database", "before_relaxation": {"space_group": "C2", "cell": {"a": 10.033, "b": 11.438, "c": 5.7, "beta": 124.62}, "sites": [["Mg", "2a", 0, 0, 0], ["Mg", "2a", 0, 0.245, 0], ["Mg", "2b", 0, 0, 0.5], ["Mg", "4c", 0.2203, 0.6225, 0.9703], ["Mg", "4c", 0.25, 0.3725, 0], ["H", "4c", 0.0591, 0.1629, 0.3849], ["Si", "4c", 0.1331, 0.4923, 0.3831], ["Si", "4c", 0.1331, 0.7527, 0.3831], ["O", "4c", 0.0054, 0.3827, 0.2554], ["O", "4c", 0.0054, 0.8623, 0.2554], ["O", "4c", 0.0331, 0.1225, 0.7831], ["O", "4c", 0.0331, 0.6225, 0.2831], ["O", "4c", 0.2425, 0.4951, 0.2538], ["O", "4c", 0.2425, 0.4951, 0.7312], ["O", "4c", 0.2425, 0.7499, 0.2538], ["O", "4c", 0.2425, 0.7499, 0.7312]]}}, "values": {"volume_Å3_per_atom": 9.96, "density_g_per_cm3": 3.11, "formation_energy_eV_per_atom": -2.407, "band_gap_eV": 4.21, "least_direct_gap_eV": 4.21, "magnetic_order": "none"}, "notes_on_the_results": {"notes": ["Relaxed Mg₇Si₄O₁₄(OH)₂: space group C2, 29 atoms in the primitive cell, 9.96 Å³ per atom, 3.11 g/cm³", "Neighbours: Mg1 and Mg3 have 6 O at 2.05 to 2.19 Å [MgO₆ octahedron, angles 82 to 99°]. Mg2, Mg4 and Mg5 have 6 O at 2.03 to 2.41 Å [MgO₆ octahedron, uneven bonds, angles 78 to 111°]. H has 1 O at 0.98 Å, and faces 1 O at 2.07 Å (O–H···O 169°). Si1 and Si2 have 4 O at 1.62 to 1.73 Å [SiO₄ tetrahedron, angles 102 to 113°]. O1 and O7 have 1 Si at 1.62 to 1.64 Å and 2 Mg at 2.03 to 2.10 Å. O2 has 1 Si at 1.66 Å and 3 Mg (1 at 2.05, 1 at 2.11 and 1 at 2.41 Å). O3 has 1 H at 0.98 Å and 4 Mg at 2.11 to 2.24 Å. O4 has 2 Si at 1.73 Å (122° apart) and 1 Mg at 2.16 Å. O5, O6 and O8 have 1 Si at 1.67 to 1.68 Å and 3 Mg at 2.04 to 2.29 Å. The shortest Mg–Mg distance is 2.86 Å, Si–Si 3.02 Å and Mg–Si 3.17 Å.", "DFT ends in this structure both from the starting structure and from a learned potential's guess.", "Formation energy: −2.407 eV per atom, from hcp Mg (space group P6_3/mmc), H₂ molecules, Si (space group Fd-3m) and O₂ molecules.", "Magnetism: no moments survive from a start with parallel spins.", "Band gap (RPBE): 4.21 eV, direct, at Γ."]}, "run_times": {"this_calculation": ["The learned potential PET-MAD, first guess at the structure, which DFT may not use (29 atoms): 25 s on 4 vCPUs (AMD EPYC).", "RPBE single point, 2 runs (29 atoms, 36 k-points, spin-polarised): 18 s each on 4 vCPUs (AMD EPYC).", "RPBE single point (29 atoms, 168 k-points): 21 s on 16 vCPUs (Intel Xeon).", "RPBE relaxation (29 atoms, 36 k-points, 7 steps): 7 s on 16 vCPUs (AMD EPYC).", "RPBE relaxation (29 atoms, 24 k-points, 7 steps): 13 s on 4 vCPUs (AMD EPYC).", "RPBE single point with band energies (29 atoms, 36 k-points, bands at 64 k-points): 17 s on 16 vCPUs (AMD EPYC).", "RPBE single point with band energies (29 atoms, 36 k-points, bands at 23 k-points): 26 s on 4 vCPUs (Intel Xeon).", "Together these used 19 vCPU-minutes."]}}